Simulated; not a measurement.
{"subject": "Diffusion of one Pb adatom on Ta(100)", "series": ["Adatoms on Ta(100), in which the adatom changes", "Pb adatoms on metals' bcc (100) faces, in which the substrate's metal changes"], "substrate": "The cell has Ta₉₆ and one adatom, in 13.18 × 13.18 Å at 90°, and is 23.7 Å high. It was cut from the bcc crystal (a = 3.294 Å in r²SCAN+rVV10), and its lowest 32 atoms are held. The clean slab was relaxed in each semilocal method, also from one random shake, which found nothing lower by over 0.02 eV. No other reconstruction was tried, whatever the real face does.", "method": {"r²SCAN+rVV10": "Plane-wave PAW in the DFT code, with a cutoff of 450 eV (the middle of a smooth one), 3 × 3 k-points centred on Γ, Gaussian smearing of 0.15 eV extrapolated to zero, and a dipole correction. Sites and saddles were run without spin, unless a test of each found a lower magnetic state. Each site and saddle is converged to 0.03 eV/Å on DFT's own forces, and each saddle's DFT curvature along its path is negative or nearly zero, unless a doubt says otherwise. Forces had an SCF tolerance of 1e-6 eV an atom, which is looser than the default. Each energy had the default, and the program's search for lower electronic states.", "PBEsol": "Converged in the same way at its own lattice constant (-0.4%), with a cutoff of 420 eV. Its points began at r²SCAN+rVV10's, and it had no search of its own for other sites or paths.", "RPBE": "Converged in the same way at its own lattice constant (+1.4%), with a cutoff of 420 eV. Its points began at r²SCAN+rVV10's, and it had no search of its own for other sites or paths.", "search": "The learned potential PET-MAD-S v1.6.0, corrected to this case's 11 r²SCAN+rVV10 points, proposed the structures. From 5 unlike places it found 1 site and traced 1 path between sites, and 2 exchanges with one surface atom, of which DFT followed the lowest if it came within about 0.6 eV of the hops. Every energy here is DFT's, but which sites a saddle joins, and the stability of each point in other directions, rest on that corrected potential. An exchange that DFT didn't follow can still end far below the adatom's lowest site.", "left_out": "The energies have no zero-point or thermal part, and no spin–orbit coupling. The cell is neutral, and the surface has no defects but those named."}, "known_errors": ["Against 87 measured barriers on flat faces, mostly of metals, r²SCAN+rVV10's median error is 26% (0.08 eV), more often too high than too low, which misses our mark of 20%. Between cases that share an adatom or a substrate and differ by over 0.1 eV, it has the right order in 169 of 186 pairs, with a mean error of 47% of the mean difference. The measurements have errors too, and those of different laboratories sometimes differ severalfold. On the 67 that all three have, the median errors are 25% in r²SCAN+rVV10, 26% in PBEsol and 19% in RPBE.", "Against 26 measured adsorption energies of metal atoms, nearly all on metals, r²SCAN+rVV10's median error is 26% (0.53 eV; always guessing the measured median gives 15%), and it binds too strongly in 21. That misses our mark of 10%.", "A harder search from other starts, begun on another potential, was made for 24 random cases of this sort. It changed none of 31 barriers by over 0.03 eV, and 2 more had a value in only one of the searches. Rearranged structures are only met by chance, and it met one over 0.1 eV below the usual search's lowest in 1 of those cases. In one its lowest site was 1.6 eV (20%) higher.", "In 15 random cases on flat metals, two more layers with a finer k-mesh and more vacuum changed barriers by a mean of 0.01 eV (2% of their mean size) and at most 0.03 eV, and adsorption energies by a mean of 0.04 eV (1% or less of their mean size) and at most 0.14 eV. In 1 case the larger cell gave no barrier. In one more the two cells' lowest sites were unlike structures, 2.8 eV apart.", "In 11 random cases on flat metals, a wider cell changed barriers by a mean of 0.01 eV (3% of their mean size) and at most 0.07 eV, and adsorption energies by a mean of 0.04 eV (1% of their mean size) and at most 0.11 eV. In one more the two cells' lowest sites were unlike structures, 1.1 eV apart."], "meanings": "An adsorption energy is from the clean slab and the free atom, and is negative where the atom binds. A barrier for hopping is the highest saddle on the lowest route that was found from the adatom's lowest site to a copy of it, less that site's energy. A structure counts as rearranged, and not as a site, if an atom of the slab has left its place, or if the adatom lies over 2 Å below where it would touch the slab from above (by covalent radii).", "energies_eV": {"barrier for hopping, in the easiest direction": {"r²SCAN+rVV10": 1.388, "PBEsol": 1.321, "RPBE": 1.132}, "adsorption energy": {"r²SCAN+rVV10": -4.64, "PBEsol": -4.681, "RPBE": -3.738}}, "agreement_between_methods": ["The barrier for hopping spans 0.256 eV among these 3 methods, or 20% of their mean size.", "The adsorption energy spans 0.943 eV among these 3 methods, or 22% of their mean size.", "They agree on the sign of each energy that more than one of them gives."], "rates_per_second": {"about": "At 25, 100, 250 and 400 °C, for crossing one copy of that saddle from the site that its barrier counts from, by transition-state theory with no tunnelling or recrossing. Every method takes r²SCAN+rVV10's prefactors, which treat the adatom alone, on a held slab, as a quantum harmonic oscillator. The prefactors haven't been checked against measurements, and an error of 0.1 eV in a barrier changes a rate 49-fold at 25 °C and 5.6-fold at 400 °C.", "hopping, in the easiest direction": {"prefactor": "2.6e12, 2.6e12, 2.6e12, 2.6e12 (from vibrations of 2.5, 2.5 and 2.9 THz at the site, and 2.7 and 2.7 THz across the saddle)", "r²SCAN+rVV10": "8.9e-12, 4.6e-7, 1.1e-1, 1.0e2", "PBEsol": "1.2e-10, 3.7e-6, 4.8e-1, 3.3e2", "RPBE": "1.9e-7, 1.3e-3, 3.2e1, 8.6e3", "fastest_over_slowest": "2.1e4, 2.9e3, 2.9e2, 83"}}, "routes_in_r²SCAN+rVV10": {"barrier for hopping, in the easiest direction": "Routes of this height span the whole plane. On the corrected potential one of them has 1 move, of 3.3 Å, and advances by (3.3, 0.0) Å."}, "sites_and_saddles_in_r²SCAN+rVV10": {"lowest site": {"place": "a fourfold hollow", "nearest_neighbours_A": "4 Ta at 2.94, 1 Ta at 3.18", "height_over_the_clean_slab's_outermost_atom_A": 1.76, "most_displaced_atom_of_the_slab": "Ta, by 0.11 Å", "adatom's_Bader_charge_e": -0.8, "adatom's_Hirshfeld_moment_muB": 0.0, "change_in_the_work_function_eV": 0.12, "atoms_around_the_adatom_A": "Pb 0.00 0.00 0.00; Ta 1.70 -1.70 -1.68; Ta 1.70 1.70 -1.68; Ta -1.70 -1.70 -1.68; Ta -1.70 1.70 -1.68; Ta 0.00 0.00 -3.18"}, "saddle of the hop": {"energy_over_the_lowest_site_eV": 1.388, "place": "a bridge", "nearest_neighbours_A": "2 Ta at 2.81", "height_over_the_clean_slab's_outermost_atom_A": 2.07, "most_displaced_atom_of_the_slab": "Ta, by 0.31 Å", "adatom's_Bader_charge_e": -0.36, "adatom's_Hirshfeld_moment_muB": 0.0, "change_in_the_work_function_eV": 0.03, "adatom's_rough_share_of_the_motion_along_the_path": 0.94, "atoms_around_the_adatom_A": "Pb 0.00 0.00 0.00; Ta 0.00 -1.96 -2.02; Ta 0.00 1.96 -2.02; Ta 1.59 0.00 -3.41; Ta -1.60 0.00 -3.41; Ta 3.24 1.70 -2.05; Ta 3.24 -1.70 -2.05; Ta -3.25 1.70 -2.05; Ta -3.25 -1.70 -2.05"}}, "clean_surface": {"work_function_eV": {"r²SCAN+rVV10": 3.9, "PBEsol": 3.87, "RPBE": 3.62}, "top_layer's_d_band_centre_from_the_Fermi_level_eV": {"r²SCAN+rVV10": {"Ta": 0.92}}}, "free_atom": {"moment_muB": {"r²SCAN+rVV10": 2.0, "PBEsol": 2.0, "RPBE": 2.0}, "has_fractional_occupations_in": ["PBEsol"]}, "run_times": ["r²SCAN+rVV10 relaxation of a bulk metal in the DFT code (1 atoms): 12 s on 8 vCPUs (AMD EPYC).", "r²SCAN+rVV10 relaxation of a clean slab (96 atoms): 1,426 s on 16 vCPUs (AMD EPYC).", "search for sites and paths on the learned potential PET-MAD-S v1.6.0 (97 atoms): 136 s on 8 vCPUs (Intel Xeon).", "r²SCAN+rVV10 single points that steer the search in the DFT code, 2 runs (97 atoms): 27 to 30 s each on one H100.", "search for sites and paths on the learned potential PET-MAD-S v1.6.0, corrected to the DFT points so far, 2 runs (97 atoms): 237 to 302 s each on 8 vCPUs (AMD EPYC).", "r²SCAN+rVV10 points that settle a minimum, and its search for lower states, in the DFT code (97 atoms): 83 s on one H100.", "r²SCAN+rVV10 points that settle a saddle, and its search for lower states, in the DFT code (97 atoms): 123 s on one H100.", "r²SCAN+rVV10 single point of a clean slab, with the search for lower states, in the DFT code (96 atoms): 3,203 s on 16 vCPUs (AMD EPYC).", "r²SCAN+rVV10 states of a free atom in the DFT code (1 atoms): 122 s on 8 vCPUs (AMD EPYC).", "r²SCAN+rVV10 single points for the adatom's vibrations in the DFT code, 2 runs (97 atoms): 43 s each on one H100.", "PBEsol relaxation of a bulk metal in the DFT code (1 atoms): 8 s on 8 vCPUs (AMD EPYC).", "PBEsol relaxation of a clean slab, 2 runs (96 atoms): 50 to 502 s each on 16 vCPUs (AMD EPYC).", "PBEsol single point of a clean slab, with the search for lower states, in the DFT code (96 atoms): 601 s on 16 vCPUs (AMD EPYC).", "PBEsol states of a free atom in the DFT code (1 atoms): 67 s on 8 vCPUs (AMD EPYC).", "PBEsol points that settle a minimum, and its search for lower states, in the DFT code (97 atoms): 49 s on one H100.", "PBEsol points that settle a saddle, and its search for lower states, in the DFT code (97 atoms): 68 s on one H100.", "RPBE relaxation of a bulk metal in the DFT code (1 atoms): 9 s on 8 vCPUs (AMD EPYC).", "RPBE relaxation of a clean slab, 2 runs (96 atoms): 108 to 612 s each on 16 vCPUs (AMD EPYC, Intel Xeon).", "RPBE single point of a clean slab, with the search for lower states, in the DFT code (96 atoms): 774 s on 16 vCPUs (Intel Xeon).", "RPBE states of a free atom in the DFT code (1 atoms): 34 s on 8 vCPUs (AMD EPYC).", "RPBE points that settle a minimum, and its search for lower states, in the DFT code (97 atoms): 51 s on one H100.", "RPBE points that settle a saddle, and its search for lower states, in the DFT code (97 atoms): 64 s on one H100."]}